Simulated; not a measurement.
{"formula": "V2CAs", "space_group": "P6_3/mmc", "property": "sound and Debye temperature", "units": {"longitudinal speed of sound": "km/s", "transverse speed of sound": "km/s", "Debye temperature": "K"}, "notes": ["The starting structure is a calculated one from the Materials Project, with 8 atoms in the primitive cell.", "The ground states with a U are in PBE+U (U = 2.4 eV on V).", "Each ground state has the lowest of a few collinear magnetic orders, which needn't be the real crystal's.", "A method without structure_from relaxed the crystal itself. Its time sums all of its runs on this crystal, with any search of magnetic orders. A method with structure_from starts from that ground state, whose runs its time leaves out, and so does one with relaxed_again_from, which then relaxes the crystal by its own method. Runs on elements and free atoms, which many crystals share, are mostly left out too. Machines differ, so like runs' times can differ severalfold. K-points are counted before symmetry."], "notes_on_several_methods": [{"methods": ["B3LYP, from the polycrystal's moduli", "PBE0, from the polycrystal's moduli", "r²SCAN0, from the polycrystal's moduli", "r²SCANh, from the polycrystal's moduli"], "note": "With unscreened exchange a metal's shear constants may be further off."}, {"methods": ["B3LYP, from the polycrystal's moduli", "HSE06+D3, from the polycrystal's moduli", "HSE06, from the polycrystal's moduli", "HSEsol, from the polycrystal's moduli", "PBE0, from the polycrystal's moduli", "r²SCAN0, from the polycrystal's moduli", "r²SCANh, from the polycrystal's moduli"], "note": "Those differ slightly, which adds to the error of any difference between the runs, and can by itself fail a check."}], "calculated": {"the local density approximation": [{"method": "LDA, from the elastic constants", "program": "our DFT code", "structure_from": "LDA", "calculation": "Christoffel's equation for sound", "values": {"longitudinal speed of sound": 7.7, "transverse speed of sound": 4.39, "Debye temperature": 643}, "vCPU_hours": 0.48, "longest_run": "Our DFT code, LDA relaxation in a fixed cell for the elastic constants (8 atoms, 2,904 k-points, 5 steps): 42 s on 16 vCPUs (AMD EPYC)"}], "GGAs": [{"method": "AM05, from the elastic constants", "program": "VASP 6.6.1", "structure_from": "AM05", "calculation": "Christoffel's equation for sound", "values": {"longitudinal speed of sound": 7.6, "transverse speed of sound": 4.35, "Debye temperature": 633}}, {"method": "BLYP, from the elastic constants", "program": "our DFT code", "structure_from": "BLYP", "calculation": "Christoffel's equation for sound", "values": {"longitudinal speed of sound": 7.03, "transverse speed of sound": 4.0, "Debye temperature": 569}, "vCPU_hours": 0.87, "longest_run": "Our DFT code, BLYP relaxation in a fixed cell for the elastic constants (8 atoms, 2,646 k-points, 5 steps): 1.8 min on 16 vCPUs (AMD EPYC)"}, {"method": "PBE, from the elastic constants", "program": "our DFT code", "structure_from": "PBE", "calculation": "Christoffel's equation for sound", "values": {"longitudinal speed of sound": 7.34, "transverse speed of sound": 4.18, "Debye temperature": 601}, "vCPU_hours": 1.0, "longest_run": "Our DFT code, PBE relaxation in a fixed cell for the elastic constants (8 atoms, 2,904 k-points, 5 steps): 2.5 min on 16 vCPUs (Intel Xeon)"}, {"method": "PBEsol, from the elastic constants", "program": "our DFT code", "structure_from": "PBEsol", "calculation": "Christoffel's equation for sound", "values": {"longitudinal speed of sound": 7.58, "transverse speed of sound": 4.33, "Debye temperature": 629}, "vCPU_hours": 0.69, "longest_run": "Our DFT code, PBEsol relaxation in a fixed cell for the elastic constants (8 atoms, 2,904 k-points, 5 steps): 1.7 min on 16 vCPUs (Intel Xeon)"}, {"method": "revPBE, from the elastic constants", "program": "our DFT code", "structure_from": "revPBE", "calculation": "Christoffel's equation for sound", "values": {"longitudinal speed of sound": 7.24, "transverse speed of sound": 4.13, "Debye temperature": 591}, "vCPU_hours": 0.76, "longest_run": "Our DFT code, revPBE relaxation in a fixed cell for the elastic constants (8 atoms, 2,904 k-points, 4 steps): 69 s on 16 vCPUs (Intel Xeon)"}, {"method": "RPBE, from the elastic constants", "program": "our DFT code", "structure_from": "RPBE", "calculation": "Christoffel's equation for sound", "values": {"longitudinal speed of sound": 7.2, "transverse speed of sound": 4.1, "Debye temperature": 587}, "vCPU_hours": 0.55, "longest_run": "Our DFT code, RPBE relaxation in a fixed cell for the elastic constants (8 atoms, 2,904 k-points, 4 steps): 65 s on 16 vCPUs (Intel Xeon)"}], "GGAs with dispersion forces": [{"method": "BEEF-vdW, from the elastic constants", "program": "VASP 6.6.1", "structure_from": "BEEF-vdW", "calculation": "Christoffel's equation for sound", "values": {"longitudinal speed of sound": 7.29, "transverse speed of sound": 4.16, "Debye temperature": 597}}, {"method": "optB86b-vdW, from the elastic constants", "program": "VASP 6.6.1", "structure_from": "optB86b-vdW", "calculation": "Christoffel's equation for sound", "values": {"longitudinal speed of sound": 7.46, "transverse speed of sound": 4.26, "Debye temperature": 615}}, {"method": "optB88-vdW, from the elastic constants", "program": "VASP 6.6.1", "structure_from": "optB88-vdW", "calculation": "Christoffel's equation for sound", "values": {"longitudinal speed of sound": 7.34, "transverse speed of sound": 4.19, "Debye temperature": 601}}, {"method": "PBE+D3, from the elastic constants", "program": "our DFT code", "structure_from": "PBE+D3", "calculation": "Christoffel's equation for sound", "values": {"longitudinal speed of sound": 7.59, "transverse speed of sound": 4.36, "Debye temperature": 633}, "vCPU_hours": 0.53, "longest_run": "Our DFT code, PBE+D3 relaxation in a fixed cell for the elastic constants (8 atoms, 2,904 k-points, 5 steps): 58 s on 16 vCPUs (AMD EPYC)"}, {"method": "rev-vdW-DF2, from the elastic constants", "program": "VASP 6.6.1", "structure_from": "rev-vdW-DF2", "calculation": "Christoffel's equation for sound", "values": {"longitudinal speed of sound": 7.43, "transverse speed of sound": 4.24, "Debye temperature": 612}}, {"method": "revPBE+D3, from the elastic constants", "program": "our DFT code", "structure_from": "revPBE+D3", "calculation": "Christoffel's equation for sound", "values": {"longitudinal speed of sound": 7.72, "transverse speed of sound": 4.47, "Debye temperature": 652}, "vCPU_hours": 0.47, "longest_run": "Our DFT code, revPBE+D3 relaxation in a fixed cell for the elastic constants (8 atoms, 2,904 k-points, 4 steps): 40 s on 16 vCPUs (AMD EPYC)"}, {"method": "rVV10, from the elastic constants", "program": "VASP 6.6.1", "structure_from": "rVV10", "calculation": "Christoffel's equation for sound", "values": {"longitudinal speed of sound": 7.19, "transverse speed of sound": 4.08, "Debye temperature": 583}}, {"method": "vdW-DF-cx, from the elastic constants", "program": "VASP 6.6.1", "structure_from": "vdW-DF-cx", "calculation": "Christoffel's equation for sound", "values": {"longitudinal speed of sound": 7.55, "transverse speed of sound": 4.32, "Debye temperature": 625}}, {"method": "vdW-DF2, from the elastic constants", "program": "VASP 6.6.1", "structure_from": "vdW-DF2", "calculation": "Christoffel's equation for sound", "values": {"longitudinal speed of sound": 6.87, "transverse speed of sound": 3.93, "Debye temperature": 554}}, {"method": "vdW-DF3-opt2, from the elastic constants", "program": "VASP 6.6.1", "structure_from": "vdW-DF3-opt2", "calculation": "Christoffel's equation for sound", "values": {"longitudinal speed of sound": 7.45, "transverse speed of sound": 4.26, "Debye temperature": 615}}], "meta-GGAs": [{"method": "LAK, from the elastic constants", "program": "VASP 6.6.1", "structure_from": "LAK", "calculation": "Christoffel's equation for sound", "values": {"longitudinal speed of sound": 7.61, "transverse speed of sound": 4.44, "Debye temperature": 637}}, {"method": "MS2, from the elastic constants", "program": "VASP 6.6.1", "structure_from": "MS2", "calculation": "Christoffel's equation for sound", "values": {"longitudinal speed of sound": 7.64, "transverse speed of sound": 4.41, "Debye temperature": 639}}, {"method": "OFR2, from the elastic constants", "program": "VASP 6.6.1", "structure_from": "OFR2", "calculation": "Christoffel's equation for sound", "values": {"longitudinal speed of sound": 7.58, "transverse speed of sound": 4.34, "Debye temperature": 628}}, {"method": "revTPSS, from the elastic constants", "program": "VASP 6.6.1", "structure_from": "revTPSS", "calculation": "Christoffel's equation for sound", "values": {"longitudinal speed of sound": 7.55, "transverse speed of sound": 4.34, "Debye temperature": 627}}, {"method": "r²SCAN+D3, from the elastic constants", "program": "our DFT code", "structure_from": "r²SCAN+D3", "calculation": "Christoffel's equation for sound", "values": {"longitudinal speed of sound": 7.74, "transverse speed of sound": 4.48, "Debye temperature": 650}, "vCPU_hours": 0.87, "longest_run": "Our DFT code, r²SCAN+D3 relaxation in a fixed cell for the elastic constants (8 atoms, 2,904 k-points, 5 steps): 75 s on 16 vCPUs (AMD EPYC)"}, {"method": "r²SCAN+D4, from the elastic constants", "program": "our DFT code", "structure_from": "r²SCAN+D4", "calculation": "Christoffel's equation for sound", "values": {"longitudinal speed of sound": 7.69, "transverse speed of sound": 4.45, "Debye temperature": 644}, "vCPU_hours": 0.95, "longest_run": "Our DFT code, r²SCAN+D4 relaxation in a fixed cell for the elastic constants (8 atoms, 2,904 k-points, 5 steps): 78 s on 16 vCPUs (AMD EPYC)"}, {"method": "r²SCAN+rVV10, from the elastic constants", "program": "our DFT code", "structure_from": "r²SCAN+rVV10", "calculation": "Christoffel's equation for sound", "values": {"longitudinal speed of sound": 7.7, "transverse speed of sound": 4.45, "Debye temperature": 644}, "vCPU_hours": 1.0, "longest_run": "Our DFT code, r²SCAN+rVV10 relaxation in a fixed cell for the elastic constants (8 atoms, 2,904 k-points, 4 steps): 1.7 min on 16 vCPUs (AMD EPYC)"}, {"method": "r²SCAN, from the elastic constants", "program": "our DFT code", "structure_from": "r²SCAN", "calculation": "Christoffel's equation for sound", "values": {"longitudinal speed of sound": 7.64, "transverse speed of sound": 4.41, "Debye temperature": 637}, "vCPU_hours": 1.3, "longest_run": "Our DFT code, r²SCAN relaxation in a fixed cell for the elastic constants (8 atoms, 2,904 k-points, 5 steps): 2.4 min on 16 vCPUs (AMD EPYC)"}, {"method": "r²SCAN, from the elastic constants", "program": "VASP 6.6.1", "structure_from": "r²SCAN", "calculation": "Christoffel's equation for sound", "values": {"longitudinal speed of sound": 7.64, "transverse speed of sound": 4.41, "Debye temperature": 638}}, {"method": "SCAN, from the elastic constants", "program": "VASP 6.6.1", "structure_from": "SCAN", "calculation": "Christoffel's equation for sound", "values": {"longitudinal speed of sound": 7.62, "transverse speed of sound": 4.38, "Debye temperature": 634}}], "functionals with a Hubbard U": [{"method": "PBE+U, from the elastic constants", "program": "our DFT code", "structure_from": "PBE+U", "calculation": "Christoffel's equation for sound", "magnetic_order_of_its_ground_state": "antiferromagnetic", "caution": "Some of these results are doubtful; see the notes after them.", "values": {"longitudinal speed of sound": 6.27, "transverse speed of sound": 3.7, "Debye temperature": 521}, "vCPU_hours": 10, "longest_run": "Our DFT code, PBE+U relaxation in a fixed cell for the elastic constants (16 atoms, 1,512 k-points, spin-polarised, 5 steps): 8.5 min on 16 vCPUs (AMD EPYC)", "notes_on_the_results": {"notes": ["The constants are rough, as the different strains' results disagree by up to 12 GPa."]}}], "hybrid functionals": [{"method": "B3LYP, from the polycrystal's moduli", "program": "our DFT code", "structure_from": "B3LYP", "calculation": "small strains in a hybrid", "notes": ["Our DFT code strained the relaxed crystal in B3LYP. Its stresses are corrected for a coarse k-mesh by runs of r²SCAN."], "values": {"Debye temperature": 642}, "vCPU_hours": 6.0, "longest_run": "Our DFT code, B3LYP relaxation in a fixed cell for the elastic constants (8 atoms, 192 k-points, 5 steps): 7.3 min on 16 vCPUs (Intel Xeon)", "notes_on_the_results": {"notes": ["With 243 k-points on the coarse mesh in place of 192, the bulk and shear moduli are 207 and 128 GPa, and single strains' stiffnesses move by up to 3%."]}}, {"method": "HSE06+D3, from the polycrystal's moduli", "program": "our DFT code", "structure_from": "HSE06+D3", "calculation": "small strains in HSE06", "notes": ["Our DFT code strained the relaxed crystal in HSE06+D3. Its stresses are corrected for a coarse k-mesh by runs of r²SCAN+rVV10."], "values": {"Debye temperature": 714}, "vCPU_hours": 3.6, "longest_run": "Our DFT code, HSE06+D3 relaxation in a fixed cell for the elastic constants (8 atoms, 192 k-points, 5 steps): 2.8 min on 16 vCPUs (AMD EPYC)", "notes_on_the_results": {"notes": ["With 243 k-points on the coarse mesh in place of 192, the bulk and shear moduli are 260 and 164 GPa, and single strains' stiffnesses move by up to 1%."]}}, {"method": "HSE06, from the polycrystal's moduli", "program": "our DFT code", "structure_from": "HSE06", "calculation": "small strains in HSE06", "notes": ["Our DFT code strained the relaxed crystal in HSE06. Its stresses are corrected for a coarse k-mesh by runs of r²SCAN."], "values": {"Debye temperature": 677}, "vCPU_hours": 4.6, "longest_run": "Our DFT code, HSE06 relaxation in a fixed cell for the elastic constants (8 atoms, 192 k-points, 5 steps): 5.2 min on 16 vCPUs (AMD EPYC)", "notes_on_the_results": {"notes": ["With 243 k-points on the coarse mesh in place of 192, the bulk and shear moduli are 235 and 146 GPa, and single strains' stiffnesses move by up to 1%."]}}, {"method": "HSEsol, from the polycrystal's moduli", "program": "our DFT code", "structure_from": "HSEsol", "calculation": "small strains in a hybrid", "notes": ["Our DFT code strained the relaxed crystal in HSEsol. Its stresses are corrected for a coarse k-mesh by runs of r²SCAN."], "values": {"Debye temperature": 694}, "vCPU_hours": 5.0, "longest_run": "Our DFT code, HSEsol relaxation in a fixed cell for the elastic constants (8 atoms, 192 k-points, 4 steps): 3.4 min on 16 vCPUs (Intel Xeon)", "notes_on_the_results": {"notes": ["With 243 k-points on the coarse mesh in place of 192, the bulk and shear moduli are 248 and 154 GPa, and single strains' stiffnesses move by up to 1%."]}}, {"method": "PBE0, from the polycrystal's moduli", "program": "our DFT code", "structure_from": "PBE0", "calculation": "small strains in a hybrid", "notes": ["Our DFT code strained the relaxed crystal in PBE0. Its stresses are corrected for a coarse k-mesh by runs of r²SCAN."], "values": {"Debye temperature": 687}, "vCPU_hours": 5.0, "longest_run": "Our DFT code, PBE0 relaxation in a fixed cell for the elastic constants (8 atoms, 192 k-points, 4 steps): 3.3 min on 16 vCPUs (AMD EPYC)", "notes_on_the_results": {"notes": ["With 243 k-points on the coarse mesh in place of 192, the bulk and shear moduli are 236 and 149 GPa, and single strains' stiffnesses move by up to 4%."]}}, {"method": "r²SCAN0, from the polycrystal's moduli", "program": "our DFT code", "structure_from": "r²SCAN0", "calculation": "small strains in a hybrid", "notes": ["Our DFT code strained the relaxed crystal in r²SCAN0. Its stresses are corrected for a coarse k-mesh by runs of r²SCAN."], "values": {"Debye temperature": 699}, "vCPU_hours": 5.2, "longest_run": "Our DFT code, r²SCAN0 relaxation in a fixed cell for the elastic constants (8 atoms, 192 k-points, 5 steps): 3.8 min on 16 vCPUs (Intel Xeon)", "notes_on_the_results": {"notes": ["With 243 k-points on the coarse mesh in place of 192, the bulk and shear moduli are 244 and 154 GPa, and single strains' stiffnesses move by up to 2%."]}}, {"method": "r²SCANh, from the polycrystal's moduli", "program": "our DFT code", "structure_from": "r²SCANh", "calculation": "small strains in a hybrid", "notes": ["Our DFT code strained the relaxed crystal in r²SCANh. Its stresses are corrected for a coarse k-mesh by runs of r²SCAN."], "values": {"Debye temperature": 668}, "vCPU_hours": 3.7, "longest_run": "Our DFT code, r²SCANh relaxation in a fixed cell for the elastic constants (8 atoms, 192 k-points, 3 steps): 2.2 min on 16 vCPUs (AMD EPYC)", "notes_on_the_results": {"notes": ["With 243 k-points on the coarse mesh in place of 192, the bulk and shear moduli are 228 and 141 GPa, and single strains' stiffnesses move by up to 2%."]}}]}}